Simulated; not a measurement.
{"formula": "C26H30O10", "space_group": "P-1", "property": "spin–orbit splittings at the band edges", "method": {"name": "r²SCAN with spin–orbit coupling", "program": "dft", "known_error": "In our tests on 11 semiconductors with no atom heavier than tellurium, r²SCAN's split-off energies were typically 5% under the measured ones (in Carrier and Wei, arXiv:cond-mat/0403409), while its gaps are usually too narrow, and its spin splittings have had only one test against measurement (Sakano et al., arXiv:1205.3005)."}, "notes": ["The bands, and so the gap, were made self-consistent with spin–orbit coupling, with no atom moved.", "The crystal has an inversion, which with time reversal keeps every level twofold, so no band's spins are split.", "Coordinates of k are in the reciprocal axes of the conventional cell.", "The remaining notes are on the crystal's structure and ground state.", "In a crystal of molecules, the gap in r²SCAN+rVV10 was typically 35 to 45% narrower than by G₀W₀ in our tests."], "values": {"r²SCAN_gap_without_the_coupling_eV": 2.4, "r²SCAN_gap_with_the_coupling_eV": 2.4, "valence_top_at": "zone-boundary point k = (0.5, 0.5, 0)", "conduction_bottom_at": "zone-boundary point k = (0.5, 0.5, 0.5)", "valence_spin_splitting_meV": 0, "valence_spin_splitting_coefficient_α_eV_Å": 0, "conduction_spin_splitting_meV": 0, "conduction_spin_splitting_coefficient_α_eV_Å": 0}, "structure": {"cell": {"a": 8.223, "b": 8.408, "c": 8.956, "alpha": 80.44, "beta": 74.87, "gamma": 71.54}, "sites": [["C", "2i", 0.0119, 0.0819, 0.4526], ["C", "2i", 0.064, 0.8892, 0.6927], ["C", "2i", 0.0956, 0.5771, 0.7238], ["C", "2i", 0.1128, 0.7194, 0.7719], ["C", "2i", 0.1527, 0.4193, 0.8014], ["C", "2i", 0.1859, 0.7017, 0.9015], ["C", "2i", 0.2069, 0.0681, 0.3973], ["C", "2i", 0.227, 0.4018, 0.9284], ["C", "2i", 0.2423, 0.5463, 0.9799], ["C", "2i", 0.2821, 0.1054, 0.9598], ["C", "2i", 0.3243, 0.6642, 0.1589], ["C", "2i", 0.4255, 0.2071, 0.3659], ["C", "2i", 0.4497, 0.3338, 0.4522], ["H", "2i", 0.052, 0.8134, 0.4757], ["H", "2i", 0.0368, 0.5871, 0.6264], ["H", "2i", 0.1392, 0.3098, 0.7625], ["H", "2i", 0.1478, 0.111, 0.9598], ["H", "2i", 0.1962, 0.814, 0.9374], ["H", "2i", 0.1942, 0.7527, 0.1938], ["H", "2i", 0.3328, 0.0049, 0.0436], ["H", "2i", 0.3654, 0.0857, 0.8434], ["H", "2i", 0.3425, 0.45, 0.4514], ["H", "2i", 0.3849, 0.6202, 0.2579], ["H", "2i", 0.4081, 0.7255, 0.0684], ["H", "2i", 0.4392, 0.2446, 0.2417], ["H", "2i", 0.4268, 0.6374, 0.6034], ["H", "2i", 0.4529, 0.286, 0.5724], ["H", "2i", 0.5149, 0.0816, 0.3832], ["O", "2i", 0.0818, 0.0103, 0.7395], ["O", "2i", 0.2449, 0.1999, 0.4272], ["O", "2i", 0.2872, 0.2559, 1.0108], ["O", "2i", 0.313, 0.9502, 0.3312], ["O", "2i", 0.3117, 0.5183, 0.1059]], "relaxed_in": "r²SCAN+rVV10", "starting_structure": "a measured one from the Crystallography Open Database"}, "ground_state": {"method": "r²SCAN+rVV10", "program": "dft", "energy_above_hull_meV_per_atom": 216, "magnetic_order": "none"}, "notes_on_the_results": {"notes": ["Without the coupling, neither edge is a threefold level that lies clear of the other bands, so no split-off energy is given.", "The remaining notes are on the crystal's structure and ground state.", "Its volume ends 9% smaller than in the measured structure from which it began. The calculation leaves out thermal and zero-point expansion."]}, "run_times": {"this_property": ["r²SCAN single point, 2 runs (66 atoms): 13 s (3×3×3 k-mesh) and 24 s (80 k-points) on 16 vCPUs (Intel Xeon).", "r²SCAN single point with band energies, 3 runs (66 atoms, 3×3×3 k-mesh): from 15 s (bands at 15 k-points) to 71 s (bands at 108 k-points) on 16 vCPUs (Intel Xeon), summing to 1.9 min.", "r²SCAN+SOC single point with band energies (66 atoms, 3×3×3 k-mesh, with a search for the band edges over many further k-points): 61 s on 16 vCPUs (Intel Xeon).", "Together these used 57 vCPU-minutes."]}}